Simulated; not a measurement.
{"formula": "RbCdFeCl5", "space_group": "C2/c", "property": "magnetic ground state among collinear orders", "method": {"name": "r²SCAN+U+rVV10 (U = 2.5 eV on Fe)", "program": "dft", "known_error": "On oxides and halides with a U in our tests, it told rightly whether a magnet has a net moment or is an antiferromagnet in 158 of 184, missed measured ordered moments by 0.3 μB on average, and gave an order to 10 of 11 that really have none. Its competing phases and elements may have used any of our builds. Put on one zero, their energies agreed within 0.13 meV per atom in nine of ten, but about one magnetic run in fifty ended in another state."}, "notes": ["The moments are spins alone, and a site's is that within a sphere whose radius is about 0.4 of its atom's shortest bond.", "A label such as Cl2 counts that element's sites, in the structure's order.", "In our tests on five chlorides and bromides, the gap in r²SCAN with a U was up to 1.5 eV too narrow."], "caution": "Some of these results are doubtful; see the notes after them.", "structure": {"cell": {"a": 8.659, "b": 11.847, "c": 9.271, "beta": 111.03}, "sites": [["Rb", "4e", 0, 0.35, 0.25], ["Cd", "4a", 0, 0, 0], ["Fe", "4e", 0, 0.6851, 0.25], ["Cl", "4e", 0, 0.0798, 0.25], ["Cl", "8f", 0.1136, 0.204, 0.6076], ["Cl", "8f", 0.1828, 0.4252, 0.9462]], "relaxed_in": "r²SCAN+U+rVV10 (U = 2.5 eV on Fe)", "starting_structure": "a calculated one from the Alexandria database"}, "values": {"magnetic_order": "antiferromagnetic", "kind_of_order_is_decided_in_this_method": true, "net_moment_μB_per_formula_unit": 0.0, "site_moments_μB": {"Fe": [3.51, -3.51], "Cl2": [0.03, -0.03], "Cl3": [0.04, -0.04]}, "list_of_orders": [{"order": "the ground state's order (spins opposed in all of the Fe–Fe pairs at 5.31 Å and none at 6.38 Å)", "energy_meV_per_magnetic_atom": -0.6}, {"order": "spins opposed in none of the Fe–Fe pairs at 5.31 Å and all at 6.38 Å", "energy_meV_per_magnetic_atom": -0.6}, {"order": "spins opposed in half of the Fe–Fe pairs at 5.31 Å and half at 6.38 Å", "energy_meV_per_magnetic_atom": -0.6}, {"order": "spins opposed in none of the Fe–Fe pairs at 5.31 Å and half at 6.38 Å", "energy_meV_per_magnetic_atom": -0.4}, {"order": "parallel spins", "energy_meV_per_magnetic_atom": 0}]}, "ground_state": {"method": "r²SCAN+U+rVV10", "program": "dft", "energy_above_hull_meV_per_atom": 51}, "notes_on_the_results": {"notes": ["By their coarse meshes of k-points, the list's energies can be several meV off.", "The lowest orders that were compared lie within 1 meV per magnetic atom of each other, so in this method the crystal would order only below about 10 K, if at all, unless other pairs of spins couple more strongly.", "Spins are opposed in all of the Fe–Fe pairs at 5.31 Å and in none at 6.38 Å. The spins form alternating (100) layers, 4.0 Å apart.", "This is the lowest state found from 11 collinear starts. The list's distances and energies, per Fe, are from rougher runs with fewer k-points, on the structure relaxed from parallel spins. With the full k-points, and relaxed only where that promised a gain, this state lies 0.6 meV per Fe below parallel spins. Relaxing this order promised next to no gain, so its structure is the one to which the parallel start relaxed. The list leaves out further states, from −0.3 up.", "The electrons with a U may settle in several states, and this is the lowest that a search found in this cell."]}}